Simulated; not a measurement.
{"formula": "SnSb4Te7", "space_group": "P-3m1", "property": "band gap under pressure", "method": {"name": "r²SCAN+rVV10, from cells of slightly less and more volume with the shape and atoms relaxed, at 0 K", "program": "dft", "known_error": "In our tests of r²SCAN on nine mostly stiff crystals without moments, the gap's dE/d ln V was on average 1.0 eV from the measured one and its dE/dP 7 meV per GPa, though a soft crystal's error per GPa can be many times that."}, "notes": ["Its molecules, chains or layers are only weakly bound to one another, so the modulus, and any slope per GPa, is rough.", "The remaining notes are on the crystal's structure and ground state.", "The ground state's two gaps alone don't show whether spin–orbit coupling has inverted the bands.", "Without spin–orbit coupling, a narrow gap in r²SCAN+rVV10 of a compound of Sb, Te, Hg or Tl can be too wide as well as too narrow.", "With spin–orbit coupling a gap in r²SCAN+rVV10 is usually too narrow, unless the bands are inverted, so it needn't be nearer the real one than the gap without."], "caution": "Some of these results are doubtful; see the notes after them.", "structure": {"cell": {"a": 4.316, "c": 24.254}, "sites": [["Sn", "1a", 0, 0, 0], ["Sb", "2d", "1/3", "2/3", 0.1598], ["Sb", "2d", "1/3", "2/3", 0.4191], ["Te", "1b", 0, 0, 0.5], ["Te", "2c", 0, 0, 0.2286], ["Te", "2d", "1/3", "2/3", 0.6505], ["Te", "2d", "1/3", "2/3", 0.9221]], "relaxed_in": "r²SCAN+rVV10", "starting_structure": "a calculated one from the Alexandria database"}, "values": {"gap_slope_with_pressure_meV_per_GPa": -126, "gap_slope_with_log_volume_eV": 3.81, "least_direct_gap_slope_with_log_volume_eV": 3.81, "hydrostatic_bulk_modulus_GPa": 30.2}, "ground_state": {"method": "r²SCAN+rVV10", "program": "dft", "energy_above_hull_meV_per_atom": 0, "band_gap_eV": 0.29, "band_gap_with_spin_orbit_eV": 0.08, "magnetic_order": "none"}, "notes_on_the_results": {"notes": ["With 1% less and more volume (steps of 0.01 in ln V), and the shape and atoms relaxed, the pressure changes by +0.32 and −0.28 GPa, which is a bulk modulus of 30.2 GPa. Each 1% of volume changes a by 0.18% and c by 0.64%.", "The r²SCAN+rVV10 gap changes by −38 meV when squeezed and by +38 meV when stretched, so dE/d ln V is 3.81 eV and dE/dP is −126.3 meV per GPa.", "The gap stays direct, so the least direct gap has nearly the same slope.", "Spin–orbit coupling more than halves the gap in r²SCAN+rVV10, so these values, which leave it out, may be far off.", "The remaining notes are on the crystal's structure and ground state.", "Learned potentials relaxed some other structures of this formula and put them higher, and DFT didn't calculate them, so one may still be lower."]}, "run_times": {"this_property": ["r²SCAN+rVV10 relaxation in a fixed cell, 7 runs (12 atoms, 144 k-points): from 6 s (1 step) to 17 s (5 steps) on 16 vCPUs (AMD EPYC), summing to 78 s.", "r²SCAN+rVV10 single point with band energies, 3 runs (12 atoms, 98 k-points, bands at 72 k-points): 11 to 13 s each on 16 vCPUs (AMD EPYC), summing to 37 s.", "Together these used 31 vCPU-minutes."]}}